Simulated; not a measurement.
{"formula": "Bi2Mg4O9", "space_group": "P-3c1", "property": "vacancy", "of": {"defect": "Bi vacancy", "charge": 0}, "method": {"name": "r²SCAN supercell, relaxed in a fixed cell", "program": "dft", "known_error": "In 25 pure metals the vacancy's energy was 0.3 eV from the measured one on average and up to 1.1 eV off, and five vacancies other than O's in compounds with a gap were 0.2 to 1.1 eV too low; no alloy or metallic compound was checked, and of magnetic compounds only two oxides, whose O vacancies were 0.3 and 0.9 eV too high."}, "notes": ["It is in a supercell of 120 atoms that repeats every 10.6 Å.", "In the compound the chemical potential of Bi is at most its element's, and wherever it is lower, the vacancy costs less by as much.", "Only the neutral defect was calculated, though in a crystal with a gap a charged one may cost less.", "The values leave out spin–orbit coupling.", "The remaining notes are on the crystal's structure and ground state.", "The gap in r²SCAN is typically 20 to 30% too narrow, by our tests."], "structure": {"cell": {"a": 5.287, "c": 14.23}, "sites": [["Bi", "4c", 0, 0, 0.1406], ["Mg", "4d", "1/3", "2/3", 0.0166], ["Mg", "4d", "1/3", "2/3", 0.3124], ["O", "6f", 0.2966, 0, 0.25], ["O", "12g", 0.0298, 0.3704, 0.9163]], "relaxed_in": "r²SCAN", "starting_structure": "a calculated one from the Alexandria database"}, "values": {"formation_energy_with_its_atom_put_in_its_element_eV": 7.68, "the_same_with_no_atom_moved_eV": 10.75, "element_as": "rhombohedral Bi (space group R-3m)", "change_of_net_moment_muB": 1.0}, "ground_state": {"method": "r²SCAN", "program": "dft", "energy_above_hull_meV_per_atom": 0, "magnetic_order": "none"}, "notes_on_the_results": {"notes": ["Relaxing moves the nearest atoms: 6 O by between 1.16 Å inwards and 0.18 Å outwards. That counts only the distance from the site, and the whole move is up to 2.12 Å. The distances that shorten by 0.4 Å or more, to under 3.6 Å, are 1 O–O from 3.26 to 1.31 Å, 1 O–O from 3.26 to 1.41 Å, 1 Mg–O from 3.60 to 3.03 Å, 1 Bi–O from 3.71 to 3.19 Å, 3 Mg–O from 4.94 to 3.14 Å, 1 Mg–O from 3.99 to 3.30 Å and 6 more, which may include new bonds.", "The crystal's gap in r²SCAN is 1.85 eV, and the vacancy leaves 16.0 electrons in it, about 0.7 eV above the valence band (from 0.3 to 1.1 eV in this cell). Further filled levels lie up to about 0.3 eV above the valence band.", "A learned potential (PET-OMat) gave DFT its first guess. It also pushed the atoms around this vacancy to look for other minima, and the lowest that it reached in that way led DFT to the form that counts. Such a search can miss a still lower one. Six further starting structures for DFT had a new bond between two of the vacancy's anions, or one anion moved into the empty site. Those gave no clearly lower form. Also relaxed: the same site from a starting structure with bonded anions, 0.37 eV higher (its largest move is O's 2.01 Å, its shortest new contact is O–O at 1.41 Å and its highest filled level lies about 1.1 eV above the valence band); the same site from a starting structure with bonded anions, 0.92 eV higher (its largest move is O's 1.09 Å, its shortest new contact is O–O at 1.33 Å and its highest filled level lies about 0.6 eV above the valence band); the same site from a starting structure with an anion in the empty site, 1.22 eV higher (its largest move is O's 2.34 Å, its shortest new contact is O–O at 1.45 Å and its highest filled level lies about 1.5 eV above the valence band); the same site from a starting structure with bonded anions, 2.16 eV higher; the same site from the undistorted crystal, 3.60 eV higher."]}, "run_times": {"this_property": ["The learned potential PET-OMat, relaxations of a supercell with a vacancy (119 atoms, 1 defect position): 2.3 min on 16 vCPUs (AMD EPYC).", "r²SCAN relaxation in a fixed cell, 16 runs (9 k-points): from 61 s (120 atoms, 6 steps) to 3.9 min (119 atoms, spin-polarised, 8 steps) on 16 vCPUs (AMD EPYC), summing to 46 min.", "r²SCAN single point, 17 runs (119 atoms, spin-polarised): from 43 s (9 k-points) to 3.1 min (18 k-points) on 16 vCPUs (AMD EPYC), summing to 29 min.", "r²SCAN single point (30 atoms, 72 k-points): 16 s on 4 vCPUs (AMD EPYC).", "Together these used 20 vCPU-hours.", "Its runs, timed or not, include those on the perfect crystal, but not any shared ones behind its element's energy."]}}